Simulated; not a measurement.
{"formula": "CuZn2GaSe4", "space_group": "R3m", "property": "orbital make-up of the electronic states", "method": {"name": "r²SCAN, with Löwdin's projections of the states", "program": "our DFT code", "known_error": "In our tests on 61 crystals, our DFT code and VASP agreed within 0.05 eV on a centre and 1 point on a share nine times in ten, but another choice of orbitals often changes a share by 10 to 60% of itself, and typically moves a centre by 0.1 eV, or by 0.3 for an early metal's d and 0.7 for a metal's p."}, "notes": ["Our DFT code projects the states on free atoms' orbitals, made orthogonal by Löwdin's method, and our own script averages over energy, so counts and shares are approximate.", "A shell's centre is the mean energy of the middle 80% of its filled states, over all its element's atoms, and its marks are the means around their 10% and 90% points. Its count includes its share of the bonds, so a formally empty shell has one too.", "In our tests against measurement (in arXiv:1505.05245 and arXiv:2007.11150), r²SCAN put the d states of Zn and Cd 1.6 to 3.2 eV too high.", "Energies are from the Fermi level, and states are counted down to −12 eV, or −17 for Zn 3d, Ga 4s, Ga 4p and Se 4p. A shell may have gaps between its marks, so its centre is a mean and needn't be a level. Weight in a distant band can pull a mark far out, and the centre too.", "Densities of states are of both spins, and are converged to about 5%, except beside narrow peaks and in dips. Those at the Fermi level are averaged over about 0.1 eV, so beside a steep edge they take in its tail.", "The rest of the states lies in shells that aren't named, such as most elements' outer s, or in no orbital, as between the atoms. Most metals' empty p shells aren't projected on, so their neighbours' counts and shares take in part of that weight.", "These states are calculated without spin–orbit coupling, which would split Se 4p.", "The remaining notes are on the crystal's structure and ground state.", "r²SCAN puts Cu's and Ag's filled d levels too high, so such a compound's gap is typically 0.6 to 1.1 eV too narrow, and can close."], "caution": "The crystal's structure or ground state is in some doubt; see the notes after the results.", "structure": {"cell": {"a": 4.017, "c": 38.998}, "sites": [["Cu", "3a", 0, 0, 0], ["Zn", "3a", 0, 0, 0.2622], ["Zn", "3a", 0, 0, 0.5114], ["Ga", "3a", 0, 0, 0.7588], ["Se", "3a", 0, 0, 0.0683], ["Se", "3a", 0, 0, 0.3234], ["Se", "3a", 0, 0, 0.5723], ["Se", "3a", 0, 0, 0.8216]], "relaxed_in": "r²SCAN", "starting_structure": "a calculated one from the Alexandria database"}, "values": {"filled_shells": {"Cu 3d": {"electrons_per_atom": 9.7, "centre_eV": -2.28, "lower_mark_eV": -4.0, "upper_mark_eV": -1.2}, "Zn 3d": {"electrons_per_atom": 10.0, "centre_eV": -8.11, "lower_mark_eV": -8.7, "upper_mark_eV": -7.4}, "Ga 4s": {"electrons_per_atom": 1.2, "centre_eV": -8.38, "lower_mark_eV": -14.3, "upper_mark_eV": -2.6}, "Ga 4p": {"electrons_per_atom": 1.6, "centre_eV": null, "lower_mark_eV": null, "upper_mark_eV": -3.4}, "Se 4p": {"electrons_per_atom": 4.8, "centre_eV": -4.41, "lower_mark_eV": -7.2, "upper_mark_eV": -2.1}}, "states_at_the_fermi_level_per_eV_per_atom": 0.25, "mean_states_per_eV_per_atom_in_ranges_from_the_fermi_level": {"−1.5 to 0 eV": 0.32, "−0.3 to 0 eV": 0.13, "0 to 0.3 eV": 0.33, "0 to 1.5 eV": 0.22}, "shares_at_the_fermi_level_percent": {"Se 4p": 40, "Ga 4s": 21, "Cu 3d": 15, "Ga 4p": 10, "the rest": 12}, "states_at_the_fermi_level_per_eV_per_atom_of_its_element": {"Cu 3d": 0.3, "Zn 3d": 0.002, "Ga 4s": 0.42, "Ga 4p": 0.21, "Se 4p": 0.2}}, "ground_state": {"method": "r²SCAN", "program": "our DFT code", "energy_above_hull_meV_per_atom": 107, "magnetic_order": "none"}, "notes_on_the_results": {"notes": ["Part of Ga 4p lies far down, among the s bands, which pull its lower mark down to −15.2 eV, and can pull its centre too, which comes out at −7.34 eV, so neither is given as a value.", "Within 1.5 eV of the Fermi level the density of states, per eV and atom and averaged over about 0.1 eV, is highest (0.99) at −1.40 eV. It stays above half of that from −1.53 to −1.18 eV, which reaches beyond those 1.5 eV. Within 1.5 eV of the Fermi level it is lowest (0.080) at −0.30 eV.", "The remaining notes are on the crystal's structure and ground state.", "Another structure of this formula, one from the Materials Project in space group I-42m, lies 103 meV per atom below the crystal."]}, "run_times": {"this_property": ["Our DFT code, r²SCAN single point with density of states (8 atoms, 10×10×10 k-mesh, 19×19×19 k-mesh for the density of states): 73 s on 16 vCPUs (AMD EPYC)."]}}